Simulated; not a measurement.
{"film": "amorphous In–Si–Zn oxide (In:Si:Zn = 3:1:2)", "defect": "one added H", "series": "Added H atoms in amorphous In–Si–Zn oxide (In:Si:Zn = 3:1:2), from site to site", "method": "Plane-wave PAW DFT in our DFT code, at the one k-point (¼, ¼, ¼) and at the film's own fixed lattice. r²SCAN found the structures, with the middle of a smooth cutoff at 330 eV in the searches and then at 540 eV. HSE06, DD-PBE0 and HISS are single points at those structures, at 510 eV. DD-PBE0 has 1/ε∞ = 0.282 of exact exchange, by the film's calculated ε∞, and HISS is a double range-separated hybrid. An even number of electrons was relaxed without spin, and then tested for a lower magnetic state in r²SCAN, but in the hybrids only at saddles with a narrow gap. \"HSE06, relaxed\" is no single point, but has each structure converged again in HSE06. At each charge DFT relaxed starting structures about the site, and for a full shell that stayed there a learned potential proposed more. The lowest form at the site was taken, which needn't be the lowest in the cell. Where hops were searched, it then settled, step by step, into any lower minimum that it reaches with its electrons kept, either over less than 0.2 eV or, if that minimum is no hop away, by a way no higher than its lowest hop. Values are for the settled form unless they say otherwise. H was searched throughout one sphere, of radius 3.5 Å about an O, so its forms lie at different places. At +1 it's a hydroxyl. At −1 it was searched as H⁻ on metal, and separately as a hydroxyl beside two electrons that metals trap within 4.2 Å of the H, and a level takes the lower of those in each method unless it says otherwise. That second search mostly began by drawing two metals together as the O between them made way, or by making room for a lone pair on any Sn, Sb or Ge. It had no learned potential, hops or settling, so how fast its form arises is unknown, and charge 0 wasn't started from it. A hop moves an O or H by over 1.5 Å to another site, or changes what an H is bonded to. It keeps any trapped electrons at every minimum and saddle on its way, and in r²SCAN has a barrier back of at least 0.15 eV. Its barrier is r²SCAN's highest saddle over the start, with no zero-point energy or correction for images. Where it has several, those within 0.1 eV of that one were tested too, and some lower ones, as where its prefactor is large. Its rate adds the waiting time over any of them that lengthens the wait by a quarter or more in some method. An untested one may still be the slowest. A rate is along that one way, and counts no time in any minimum but the start. A hop's end may fall further. A single hop may be undone, so these aren't the activation energies of diffusion. Climbing-image nudged elastic bands (NEBs) ran towards the likeliest neighbouring minima. A saddle was sought at each hump, and any that converged was relaxed down both sides, until saddles, or NEBs with no hump, joined the two ends, or a few rounds had run. The lowest hops found are given, with each sort of end in turn. Rates are from harmonic transition-state theory with quantum modes and no thermal expansion, times Skodje and Truhlar's tunnelling factor for a parabolic barrier. A prefactor is one saddle's rate divided by exp(−barrier/kT), so it includes the zero-point energy, which the barrier leaves out. Every method's rate has r²SCAN's prefactor, in which any other mode within 15 cm⁻¹ of zero counts as 15. The modes are the whole cell's, at the lower cutoff. Structures and charges are r²SCAN's. A metal counts as bonded to O and to H within 2.65 and 2.45 Å for In, 2.15 and 1.95 Å for Si and 2.5 and 2.25 Å for Zn. A bond to O is broken or made if it passes that by 0.15 Å on both sides. Coordinates are in Å from the O, the vacant site, the H or the middle of two H.", "film's_making": "The film is modelled by 6 cubic and periodic cells of 145 atoms, with no surface and no hydrogen of their own. They're fully oxidised (In at +3, Si at +4, Zn at +2), so no cation dopes them, and they have no carriers. A learned potential cooled each from a melt, at 30 K/ps from 1,900 to 700 K, at no pressure. Its cations began mixed at random, and cells so small can't show whether they would separate. r²SCAN relaxed the cells to zero pressure, though a cube keeps a shear stress, mostly of 1 to 2 GPa, and aged them: it put a vacancy (neutral, and +2) or a proton at each O, or a hydride beside each metal atom, relaxed, undid that and relaxed again, and kept forms that were over 0.04 eV lower with no O–O or metal–metal bond. A wider search can still find lower ones. A sputtered or ALD film isn't made so, and its structure may differ.", "known_errors": "A random sample of defects was repeated, across some tens of amorphous oxides of In or Sn with various other cations. At the same structures, 55 r²SCAN barriers differed in VASP by 0.04 eV (root mean square; 5% of their mean). Against the RPA at the same structures, 227 barriers differed by 14% of their mean in r²SCAN, 8% in HSE06, 7% in DD-PBE0 and 18% in HISS (root mean squares). On average r²SCAN's were 7% lower, and HISS's 7% higher. The following tests are of the same methods in amorphous In–Ga–Zn oxides, and not in this film. At 34 sites r²SCAN's search was repeated with twice the effort and another seed. Of their 50 lowest barriers, 37 stayed within 0.05 eV. The rest moved by a median of 24%, and three several-fold, mostly as the defect began in another form. At the full cutoff and with opposite finite differences, 12 hops' r²SCAN prefactors moved by 0.08 of a decade (root mean square; 20%), but the harmonic approximation itself wasn't tested. Converged again in cells eight times as large, in r²SCAN at the lower cutoff, 61 barriers moved by 0.10 eV (root mean square; 12% of their mean), and most where the defect rearranges the film widely. Nine more had saddles whose filled level lay over r²SCAN's conduction edge or within 0.3 eV of it, and at least four of those ionised. Even with their electrons kept at the defect, the nine fell by 25% on average (17% in HSE06 at those structures), and two by over 75%. ", "lab_check": "Nothing that this method gives for defects in this film has been checked against measurements. Against six measured amorphous oxides with Sn or Mg, HSE06's gaps were on average 31% too narrow, and HISS's and DD-PBE0's 12 and 15% off (root mean squares). What follows is of the same method in oxides of In, Ga and Zn alone. We found no measurement of single hops in a film, or of H⁻'s, so only H⁺'s long-range diffusion was tested. For H⁺ in crystalline In₂O₃, HSE06's diffusivity at 450 °C was 6 times the measured one, within our bar of 30 times, but its activation energy was 44% (0.21 eV) too high, which misses our bar of 25%. In amorphous InGaZnO₄, HSE06's diffusivity (a geometric mean of eight cells) was off from four measured ones by a factor of 12 (from the logarithms' root mean square), within the bar of 30, being about 12 times too low at 100 °C and 19 times too high at 400. Its activation energy was 54% (0.44 eV) over the slope through those four, which misses the bar of 25%, and the other methods' were 46 to 68% over. The search was widened after the first comparison, in which HSE06 had a factor of 14 and 61%. The four are from one study, by way of a later paper's figure, of films rich in H whose ratio we took to be 1:1:1, and don't lie on one line: deuterium's slope up to 200 °C is 0.89 eV, and H's from 300 °C is 1.29. In crystalline ZnO, where we set no bar as measured slopes disagree, HSE06's diffusivity at 300 °C was about 85 times two measured ones, which traps may lower. Models of films' anneals and transistors' drift that were built on like calculations have missed their tests against measurements.", "cell": {"atoms": "In30 Si10 Zn20 O85", "side_Å": 12.33, "film's_density_g/cm³": 5.81}, "site": "cell 2, site 104, an O that was chosen at random, apart from its cell's others", "charges": [{"charge": "+1", "start": {"hydrogen_is": "a hydroxyl", "hydrogen": [{"nearest_O_Å": 1.027, "next_O_Å": 1.58, "between_those_O_Å": 2.59, "nearest_O's_metals": "Zn at 1.95 Å (4 O), Zn at 2.02 Å (4 O), In at 2.30 Å (6 O)", "Bader_charge_e": 0.63}]}, "search": "29 relaxations at neighbouring places, 53 NEBs and 46 saddles", "hops": [{"hop": "the proton moves to another O", "saddles_on_the_way": 2, "at_the_highest": "a rearrangement on the way", "H_moves_Å": [0.53], "film's_change": {"furthest_move": "O by 1.09 Å", "move_over_0.5_Å": "4 O, 1 Zn, 1 In and 1 Si", "bonds_broken": "2 In–O and 2 Zn–O", "bonds_made": "2 In–O and 1 Zn–O"}, "saddle": {"its_unstable_mode_moves_most": "Zn", "hydrogen": [{"nearest_O_Å": 1.025, "next_O_Å": 1.59, "between_those_O_Å": 2.61, "nearest_O's_metals": "Zn at 1.96 Å (4 O), Zn at 2.02 Å (4 O), In at 2.34 Å (6 O)", "Bader_charge_e": 0.63}], "moving_O's_metals": "Si at 1.61 Å (4 O), In at 2.06 Å (5 O)", "atoms_within_3.5_Å_of_the_moving_O_xyz": "O 0.00 0.00 0.00; Si 1.52 -0.33 0.41; In -0.78 -1.45 -1.24; O 2.36 -0.31 -1.04; O 2.12 0.84 1.35; O 1.60 -1.76 1.19; Zn -1.66 -0.89 1.97; O -0.67 2.50 1.04; O -0.48 0.02 -2.78; O -1.27 -2.43 0.98; O -0.01 2.52 -1.54; Zn -2.36 1.76 0.35; O -2.95 -0.04 0.81; O -0.28 0.01 3.07; In 1.36 1.30 -2.59; Si 0.25 3.25 -0.12; O 0.42 -3.10 -1.17; Zn -1.54 1.65 -2.58; Zn 1.28 -1.14 3.02", "imaginary_wavenumber_cm⁻¹": 64}, "end": {"hydrogen_is": "a hydroxyl", "hydrogen": [{"nearest_O_Å": 1.006, "next_O_Å": 1.66, "between_those_O_Å": 2.65, "nearest_O's_metals": "In at 2.18 Å (5 O), In at 2.25 Å (5 O), In at 2.32 Å (6 O)", "Bader_charge_e": 0.63}]}, "end_over_the_start_eV": {"r²SCAN": 0.03, "HSE06": 0.0, "DD-PBE0": -0.03, "HISS": -0.16, "HSE06, relaxed": 0.0}, "barrier_eV": {"r²SCAN": 0.36, "HSE06": 0.32, "DD-PBE0": 0.31, "HISS": 0.26, "HSE06, relaxed": 0.33}, "barrier's_range_across_methods": {"eV": 0.1, "percent_of_their_mean": 31}, "zero-point_change_eV": 0.01, "rates": {"100 °C": {"prefactor_THz": 2.0, "log10_of_the_rate_per_second": {"r²SCAN": 7.4, "HSE06": 7.9, "DD-PBE0": 8.1, "HISS": 8.7, "HSE06, relaxed": 7.9}, "range_in_decades": 1.3, "H's_rate_over_D's": 1.0}, "250 °C": {"prefactor_THz": 2.2, "log10_of_the_rate_per_second": {"r²SCAN": 8.9, "HSE06": 9.2, "DD-PBE0": 9.3, "HISS": 9.8, "HSE06, relaxed": 9.2}, "range_in_decades": 0.9, "H's_rate_over_D's": 1.0}, "400 °C": {"prefactor_THz": 2.3, "log10_of_the_rate_per_second": {"r²SCAN": 9.7, "HSE06": 9.9, "DD-PBE0": 10.0, "HISS": 10.4, "HSE06, relaxed": 9.9}, "range_in_decades": 0.7, "H's_rate_over_D's": 1.0}}}, {"hop": "the proton moves to another O", "saddles_on_the_way": 3, "H_moves_Å": [2.35], "film's_change": {"furthest_move": "Zn by 1.25 Å", "move_over_0.5_Å": "2 Zn, 7 O, 2 In and 1 Si", "bonds_broken": "5 In–O and 3 Zn–O", "bonds_made": "4 In–O and 2 Zn–O"}, "saddle": {"its_unstable_mode_moves_most": "H", "hydrogen": [{"nearest_O_Å": 1.14, "next_O_Å": 1.31, "between_those_O_Å": 2.38, "nearest_O's_metals": "In at 2.06 Å (4 O), In at 2.17 Å (6 O), In at 2.27 Å (6 O)", "Bader_charge_e": 0.61}], "atoms_within_3.5_Å_of_the_moving_H_xyz": "H 0.00 0.00 0.00; O -0.76 0.13 0.84; O 0.39 -0.51 -1.15; In -1.92 -0.10 -1.09; Zn 1.71 -1.56 -0.07; In -1.44 -1.84 1.43; O -1.69 1.95 -0.97; O 0.40 -2.71 0.80; Zn 1.47 0.35 -2.44; In -0.88 1.67 2.20; O 2.79 -0.08 0.83; O -1.92 -2.21 -0.66", "imaginary_wavenumber_cm⁻¹": 615}, "end": {"hydrogen_is": "a hydroxyl", "hydrogen": [{"nearest_O_Å": 0.979, "next_O_Å": 1.91, "between_those_O_Å": 2.68, "nearest_O's_metals": "In at 2.08 Å (4 O), In at 2.17 Å (6 O), In at 2.54 Å (6 O)", "Bader_charge_e": 0.61}]}, "end_over_the_start_eV": {"r²SCAN": 0.38, "HSE06": 0.35, "DD-PBE0": 0.32, "HISS": 0.17, "HSE06, relaxed": 0.35}, "barrier_eV": {"r²SCAN": 0.71, "HSE06": 0.69, "DD-PBE0": 0.68, "HISS": 0.6, "HSE06, relaxed": 0.69}, "barrier's_range_across_methods": {"eV": 0.11, "percent_of_their_mean": 17}, "zero-point_change_eV": -0.1, "other_saddles_that_slow_it": [{"over_r²SCAN's_highest_eV": {"r²SCAN": -0.18, "HSE06": -0.17, "DD-PBE0": -0.19, "HISS": -0.24}, "imaginary_wavenumber_cm⁻¹": 77, "zero-point_change_eV": 0.04, "prefactor_THz": {"100 °C": 0.97, "250 °C": 1.4, "400 °C": 1.8}}, {"over_r²SCAN's_highest_eV": {"r²SCAN": -0.25, "HSE06": -0.22, "DD-PBE0": -0.22, "HISS": -0.21}, "imaginary_wavenumber_cm⁻¹": 63, "zero-point_change_eV": 0.01, "prefactor_THz": {"100 °C": 4.5, "250 °C": 5.2, "400 °C": 5.7}}], "rates": {"100 °C": {"prefactor_THz": 290.0, "log10_of_the_rate_per_second": {"r²SCAN": 4.5, "HSE06": 4.8, "DD-PBE0": 5.1, "HISS": 6.2, "HSE06, relaxed": 4.8}, "range_in_decades": 1.7, "H's_rate_over_D's": 1.6}, "250 °C": {"prefactor_THz": 150.0, "log10_of_the_rate_per_second": {"r²SCAN": 6.8, "HSE06": 7.0, "DD-PBE0": 7.2, "HISS": 8.1, "HSE06, relaxed": 7.0}, "range_in_decades": 1.3, "H's_rate_over_D's": 1.2}, "400 °C": {"prefactor_THz": 110.0, "log10_of_the_rate_per_second": {"r²SCAN": 8.1, "HSE06": 8.2, "DD-PBE0": 8.4, "HISS": 9.1, "HSE06, relaxed": 8.2}, "range_in_decades": 1.0, "H's_rate_over_D's": 1.1}}, "notes": ["Its rates, and H's over D's (in r²SCAN), count the other saddles given too, while the barrier and the prefactor beside them are those of r²SCAN's highest alone. A height over it is from single points at both saddles, as the search left them, with spin tested only at a narrow gap. Relaxed HSE06 takes HSE06's."]}, {"hop": "the proton moves to another O", "saddles_on_the_way": 3, "at_the_highest": "H turns on its O", "H_moves_Å": [3.39], "film's_change": {"furthest_move": "O by 1.10 Å", "move_over_0.5_Å": "6 O, 2 Zn and 1 In", "bonds_broken": "2 In–O and 3 Zn–O", "bonds_made": "2 In–O and 2 Zn–O"}, "saddle": {"its_unstable_mode_moves_most": "H", "hydrogen": [{"nearest_O_Å": 0.969, "next_O_Å": 2.26, "between_those_O_Å": 2.97, "nearest_O's_metals": "Zn at 1.95 Å (4 O), Zn at 1.96 Å (4 O)", "Bader_charge_e": 0.56}], "atoms_within_3.5_Å_of_the_moving_H_xyz": "H 0.00 0.00 0.00; O 0.56 -0.74 0.29; Zn 2.07 0.07 -0.65; O -1.22 0.21 -1.89; O 1.31 1.95 -0.59; In -2.07 -0.19 1.31; Zn 1.12 -0.82 2.16; O -1.56 1.86 1.13; Zn 0.09 -1.09 -2.55; O -0.60 -0.05 2.92; In -0.67 2.89 -0.40; O 1.75 -0.02 -2.55; O -1.75 -2.30 1.48; O -3.27 -0.48 -0.39; Si -2.69 -0.48 -1.90", "imaginary_wavenumber_cm⁻¹": 178}, "end": {"hydrogen_is": "a hydroxyl", "hydrogen": [{"nearest_O_Å": 0.991, "next_O_Å": 1.91, "between_those_O_Å": 2.82, "nearest_O's_metals": "Zn at 2.05 Å (4 O), Zn at 2.21 Å (4 O), In at 2.30 Å (5 O)", "Bader_charge_e": 0.61}]}, "end_over_the_start_eV": {"r²SCAN": 0.32, "HSE06": 0.23, "DD-PBE0": 0.2, "HISS": 0.07, "HSE06, relaxed": 0.22}, "barrier_eV": {"r²SCAN": 0.9, "HSE06": 0.85, "DD-PBE0": 0.81, "HISS": 0.68, "HSE06, relaxed": 0.86}, "barrier's_range_across_methods": {"eV": 0.22, "percent_of_their_mean": 26}, "zero-point_change_eV": 0.02, "rates": {"100 °C": {"prefactor_THz": 5.6, "log10_of_the_rate_per_second": {"r²SCAN": 0.6, "HSE06": 1.3, "DD-PBE0": 1.8, "HISS": 3.6, "HSE06, relaxed": 1.2}, "range_in_decades": 2.9, "H's_rate_over_D's": 0.9}, "250 °C": {"prefactor_THz": 7.9, "log10_of_the_rate_per_second": {"r²SCAN": 4.3, "HSE06": 4.7, "DD-PBE0": 5.1, "HISS": 6.3, "HSE06, relaxed": 4.7}, "range_in_decades": 2.1, "H's_rate_over_D's": 0.9}, "400 °C": {"prefactor_THz": 9.7, "log10_of_the_rate_per_second": {"r²SCAN": 6.3, "HSE06": 6.7, "DD-PBE0": 6.9, "HISS": 7.9, "HSE06, relaxed": 6.6}, "range_in_decades": 1.6, "H's_rate_over_D's": 1.0}}}]}, {"charge": "−1", "start": {"hydrogen_is": "H on metal", "hydrogen": [{"nearest_O_Å": 2.42, "its_metals": "In at 2.00 Å (5 O), Zn at 2.00 Å (4 O), In at 2.17 Å (4 O)", "Bader_charge_e": -0.5}]}, "search": "22 relaxations at neighbouring places, 12 NEBs and 13 saddles", "ionising": "It can give electrons to the conduction band, as it becomes a hydroxyl. In r²SCAN the lowest such way found has its top 1.34 eV over the start. That is only an upper bound, and has no rate, since the band lies well over its true edge at this k-point.", "hops": [{"hop": "H moves among the metals", "saddles_on_the_way": 1, "H_moves_Å": [4.18], "film's_change": {"furthest_move": "O by 0.88 Å", "move_over_0.5_Å": "1 O"}, "saddle": {"its_unstable_mode_moves_most": "H", "hydrogen": [{"nearest_O_Å": 2.429, "its_metals": "In at 1.79 Å (4 O)", "Bader_charge_e": -0.41}], "atoms_within_3.5_Å_of_the_moving_H_xyz": "H 0.00 0.00 0.00; In -0.03 -1.07 1.43; O -1.17 -1.09 -1.83; O 1.61 0.17 2.02; O -1.59 1.62 -1.27; In -2.56 -0.25 -0.42; O -2.06 -0.71 1.63; O 0.24 2.74 0.54; In -0.14 0.28 -2.87; O -0.03 -2.88 0.32; Si -1.18 2.78 -0.20; Zn 1.15 2.05 2.24; O 1.22 1.83 -2.71; O 2.92 1.84 -0.50", "imaginary_wavenumber_cm⁻¹": 70}, "end": {"hydrogen_is": "H on metal", "hydrogen": [{"nearest_O_Å": 2.454, "its_metals": "In at 1.93 Å (6 O), In at 1.96 Å (4 O)", "Bader_charge_e": -0.45}]}, "end_over_the_start_eV": {"r²SCAN": 0.44, "HSE06": 0.41, "DD-PBE0": 0.4, "HISS": 0.37, "HSE06, relaxed": 0.4}, "barrier_eV": {"r²SCAN": 0.64, "HSE06": 0.59, "DD-PBE0": 0.57, "HISS": 0.5, "HSE06, relaxed": 0.59}, "barrier's_range_across_methods": {"eV": 0.14, "percent_of_their_mean": 25}, "zero-point_change_eV": 0.03, "rates": {"100 °C": {"prefactor_THz": 1.7, "log10_of_the_rate_per_second": {"r²SCAN": 3.5, "HSE06": 4.3, "DD-PBE0": 4.5, "HISS": 5.5, "HSE06, relaxed": 4.2}, "range_in_decades": 1.9, "H's_rate_over_D's": 1.0}, "250 °C": {"prefactor_THz": 2.1, "log10_of_the_rate_per_second": {"r²SCAN": 6.1, "HSE06": 6.7, "DD-PBE0": 6.8, "HISS": 7.5, "HSE06, relaxed": 6.6}, "range_in_decades": 1.4, "H's_rate_over_D's": 1.0}, "400 °C": {"prefactor_THz": 2.4, "log10_of_the_rate_per_second": {"r²SCAN": 7.6, "HSE06": 8.0, "DD-PBE0": 8.1, "HISS": 8.6, "HSE06, relaxed": 7.9}, "range_in_decades": 1.1, "H's_rate_over_D's": 1.0}}}, {"hop": "H moves among the metals", "saddles_on_the_way": 2, "H_moves_Å": [3.75], "film's_change": {"furthest_move": "O by 1.12 Å", "move_over_0.5_Å": "1 O", "bonds_broken": "1 Zn–O", "bonds_made": "1 Zn–O"}, "saddle": {"its_unstable_mode_moves_most": "H", "hydrogen": [{"nearest_O_Å": 2.276, "its_metals": "Zn at 1.52 Å (3 O), Zn at 1.56 Å (4 O)", "Bader_charge_e": -0.41}], "atoms_within_3.5_Å_of_the_moving_H_xyz": "H 0.00 0.00 0.00; Zn -0.33 -0.13 1.48; Zn -0.01 0.56 -1.46; O 2.09 0.51 -0.73; O -1.68 -0.70 -1.45; O 1.54 0.35 1.93; Si 2.33 1.18 0.72; O -0.84 -1.99 1.69; Zn -1.48 -2.37 -0.30; O -2.14 0.46 1.90; O -0.34 2.52 -1.55; O 1.60 2.64 0.73; O 2.02 -2.40 0.61; In -3.19 0.23 -0.17; O 0.15 0.42 -3.46", "imaginary_wavenumber_cm⁻¹": 427}, "end": {"hydrogen_is": "H on metal", "hydrogen": [{"nearest_O_Å": 2.313, "its_metals": "Zn at 1.60 Å (3 O), Zn at 1.67 Å (4 O)", "Bader_charge_e": -0.37}]}, "end_over_the_start_eV": {"r²SCAN": 0.8, "HSE06": 0.9, "DD-PBE0": 0.93, "HISS": 0.99, "HSE06, relaxed": 0.9}, "barrier_eV": {"r²SCAN": 0.95, "HSE06": 1.05, "DD-PBE0": 1.06, "HISS": 1.09, "HSE06, relaxed": 1.04}, "barrier's_range_across_methods": {"eV": 0.14, "percent_of_their_mean": 13}, "zero-point_change_eV": 0.0, "rates": {"100 °C": {"prefactor_THz": 18.0, "log10_of_the_rate_per_second": {"r²SCAN": 0.4, "HSE06": -0.9, "DD-PBE0": -1.1, "HISS": -1.4, "HSE06, relaxed": -0.8}, "range_in_decades": 1.8, "H's_rate_over_D's": 0.9}, "250 °C": {"prefactor_THz": 24.0, "log10_of_the_rate_per_second": {"r²SCAN": 4.2, "HSE06": 3.3, "DD-PBE0": 3.1, "HISS": 2.9, "HSE06, relaxed": 3.4}, "range_in_decades": 1.3, "H's_rate_over_D's": 1.0}, "400 °C": {"prefactor_THz": 28.0, "log10_of_the_rate_per_second": {"r²SCAN": 6.3, "HSE06": 5.6, "DD-PBE0": 5.5, "HISS": 5.3, "HSE06, relaxed": 5.7}, "range_in_decades": 1.0, "H's_rate_over_D's": 1.1}}}]}], "note_on_the_runs": "A run of rough relaxations has up to four, with the time of all and the steps of the longest.", "run_times": ["rough r²SCAN relaxations of a search, in our DFT code, 14 runs (146 atoms): 130 to 1,299 s each on 4 vCPUs (AMD EPYC, Intel Xeon).", "rough r²SCAN bands, with their saddles and descents, in our DFT code, 65 runs (146 atoms): 203 to 5,619 s each on 4 vCPUs (AMD EPYC, Intel Xeon).", "r²SCAN saddle search and single point, in our DFT code, 6 runs (146 atoms): 188 to 984 s each on 8 vCPUs (AMD EPYC, Intel Xeon).", "single points in HSE06, DD-PBE0, HISS, with the search for lower states, in our DFT code, 10 runs (146 atoms): 34 to 47 s each on one H100.", "HSE06 saddle search and single point, in our DFT code, 5 runs (146 atoms): 27 to 35 s each on one H100.", "r²SCAN relaxation and single point, in our DFT code, 5 runs (146 atoms): 148 to 540 s each on 8 vCPUs (AMD EPYC, Intel Xeon).", "HSE06 relaxation and single point, in our DFT code, 5 runs (146 atoms): 21 to 37 s each on one H100.", "the whole cell's rough r²SCAN force constants, by finite differences, in our DFT code, 10 runs (146 atoms): 121 to 143 s each on one H100.", "single points in r²SCAN, HSE06, DD-PBE0, HISS, with the search for lower states, in our DFT code, 5 runs (146 atoms): 37 to 99 s each on one H100."]}